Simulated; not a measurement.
{"material": "amorphous Hf₆₈Lu₃₂ oxide", "family": "amorphous high-κ oxides", "design": {"base": "Hf", "second": "Lu", "second_percent": 32, "third": null, "third_percent": 0, "fourth": null, "fourth_percent": 0, "nitrogen": 0}, "nominal_atomic_percent": {"Hf": 23.94, "Lu": 11.27, "O": 64.79}, "method": "The learned potential PET-MAD-S 1.6 cooled 6 melts of about 100 atoms (starting temperature 4300 to 4500 K) at 95 to 99 K/ps, with its pressure corrected to DFT's, to 45% of their starting temperature, and then to 300 K in a few ps. r²SCAN+rVV10 then relaxed each glass's atoms and volume at 0 K. Springs kept the hot anions from pairing. So fast a quench leaves more disorder than a real glass has, and the composition may really crystallise or unmix. VASP then calculated the cells in r²SCAN+rVV10 at one k-point, without spin. A cell counts as relaxed if no force is over 0.15 eV/Å. A learned potential proposes how the ions follow a strain or a field, and directions in which it slides are pinned. That can leave one cell's modulus a fifth too high. The moduli are Voigt's averages, an upper bound. Neighbours are counted within 1.32 times the cation's usual distance to its three nearest anions, and their means are over the cations. The mean bond length averages each kind of bond's median. The formation energy is from the elements' crystals and molecules, whose runs had their own cutoff and k-meshes, with no correction. The electrons' responses are plain r²SCAN's. The spectrum is of independent electrons on a finer mesh, with the empty bands raised by HSE06's shift. Tauc's line is fitted where α is 30,000 to 200,000 per cm, and no gap is given where it ends well below the cells' lowest transitions. The index is at 633 nm, from ε∞ in a finite field, with that spectrum's dispersion.", "check_against_measurements": {"summary": "Against measurements on dense films and bulk glasses of oxides and oxynitrides, this method's mean error, and its root-mean-square error in a change, were: density 1% low and 5% (45 cases); Young's modulus 18% low and 21% (29 cases); index 1% high and 3% (34 cases); dielectric constant κ 3% low and 37% (76 cases); Tauc gap 13% low and 23% (31 cases, and 1 with no value). Over amorphous materials of all sorts, they were 1% high and 2% for 50 bond lengths, and 1% high and 13% for 53 coordination numbers. No formation energy or thermal conductivity was compared.", "properties": {"density": {"bar": "met", "least_change_taken_as_resolved": "12%"}, "Young's modulus": {"bar": "missed, with an error in a change of 21% (23% among films), against a bar of 11% and 64% for predicting no change", "least_change_taken_as_resolved": "26%"}, "refractive index": {"bar": "missed, with an error in a change of 4.1% among films, against a bar of 3.5% and 19% for predicting no change", "least_change_taken_as_resolved": "7%"}, "dielectric constant κ": {"bar": "missed, with an error in a change of 37% (45% among films), against a bar of 15% and 90% for predicting no change", "least_change_taken_as_resolved": "57%"}, "Tauc gap": {"bar": "missed, with an error in a change of 23%, against a bar of 9% and 39% for predicting no change", "least_change_taken_as_resolved": "26%"}, "mean bond length": {"bar": "missed, with an error in a change of 2.7% among films, against a bar of 2% and 22% for predicting no change", "least_change_taken_as_resolved": "4%"}, "mean coordination number": {"bar": "missed, with an error in a change of 13% (15% among films), against a bar of 10% and 69% for predicting no change", "least_change_taken_as_resolved": "17%"}}}, "density_g_per_cm3": {"mean": 9.434, "standard_error": 0.059, "cells": 6}, "youngs_modulus_gpa": {"mean": 132.631, "standard_error": 8.106, "cells": 5}, "refractive_index": {"mean": 2.054, "standard_error": 0.006, "cells": 4}, "static_dielectric_constant": {"mean": 17.787, "standard_error": 0.627, "cells": 4}, "tauc_gap_ev": {"mean": 5.467, "standard_error": 0.049, "cells": 4}, "mean_coordination": {"mean": 6.288, "standard_error": 0.053, "cells": 6}, "mean_bond_length_angstrom": {"mean": 2.147, "standard_error": 0.003, "cells": 6}, "formation_energy_ev_per_atom": {"mean": -3.749, "standard_error": 0.005, "cells": 6}, "reuss_lower_bound_on_youngs_modulus_gpa": 119.67, "neighbours": {"Hf": {"O": {"number": 6.139, "median_distance_angstrom": 2.092}}, "Lu": {"O": {"number": 6.603, "median_distance_angstrom": 2.257}}, "O": {"Hf": {"number": 2.267, "median_distance_angstrom": 2.092}, "Lu": {"number": 1.151, "median_distance_angstrom": 2.257}}}, "spectrum": {"note": "Near and below the gap it includes the defect states that so fast a quench leaves.", "photon_energy_ev": [4.5, 5.0, 5.5, 6.0, 6.5, 7.0, 7.5, 8.0, 8.5], "epsilon_2": [0.0, 0.001, 0.043, 0.346, 1.158, 2.544, 3.924, 4.849, 5.17]}, "notes_on_the_results": {"remarks": ["Cell 6 gave no elastic constants. They came out unstable, which this method's noise can cause.", "HSE06's highest filled and lowest empty levels at Γ, which may be a defect's, lie 5.12, 5.52, 4.92, 5.43 eV apart in the cells. It puts the six levels on each side of the gap 1.14 eV further apart, on average, than r²SCAN does.", "Tauc's line is fitted to the cells' mean r²SCAN spectrum of independent electrons, raised by that much, where α is 30,000 to 200,000 cm⁻¹. α first reaches 10,000 cm⁻¹ at 5.65 eV and 100,000 cm⁻¹ at 6.35 eV.", "The cells' own indices are 2.050, 2.050, 2.042, 2.072, and those cells' mean density is 9.418 g/cm³."]}, "run_times": ["melt and quench on the learned potential PET-MAD-S 1.6 (with VASP's single points, to correct its pressure), 6 runs (97 to 102 atoms): 8,236 to 9,301 s each on 4 vCPUs (AMD EPYC).", "r²SCAN+rVV10 relaxation in VASP, 6 runs (97 to 102 atoms): 754 to 9,015 s each on 16 vCPUs (AMD EPYC, Intel Xeon).", "r²SCAN response to a field in VASP, 4 runs (97 to 102 atoms): 1,697 to 3,813 s each on 16 vCPUs (AMD EPYC, Intel Xeon).", "r²SCAN+rVV10 force constants in VASP, 4 runs (97 to 102 atoms): 788 to 3,434 s each on 16 vCPUs (AMD EPYC, Intel Xeon).", "r²SCAN+rVV10 elastic constants in VASP, 5 runs (97 to 102 atoms): 1,437 to 2,982 s each on 16 vCPUs (AMD EPYC).", "HSE06 levels in VASP, 4 runs (97 to 102 atoms): 274 to 1,136 s each on 16 vCPUs (AMD EPYC, Intel Xeon).", "r²SCAN optical spectrum in VASP, 4 runs (97 to 102 atoms): 739 to 1,402 s each on 16 vCPUs (AMD EPYC, Intel Xeon).", "r²SCAN+rVV10 elastic constants in VASP, with no result: 3,136 s on 16 vCPUs (AMD EPYC)."]}